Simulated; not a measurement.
{"material": "HfB₂ on Cd₂SeTe(001)", "family": "semiconductors under one contact", "design": {"semiconductor": "Cd2SeTe", "face": "(001)", "contact": "HfB2"}, "name": "HfB₂ on Cd₂SeTe(001)", "semiconductor": "Cd2SeTe", "semiconductor_face": "(001)", "contact": "HfB2", "contact_structure": "AlB₂ type", "contact_space_group": "P6/mmm", "spin": "none, so any magnetic order is left out", "terminating_element": null, "segregated_element": null, "method": "Periodic cells of alternating semiconductor and contact, each with two interfaces and its own orientation of the contact, which takes the strain. The learned potential PET-MAD chose each cell's endings and arrangement. Our DFT code then relaxed all but the semiconductor's middle in r²SCAN (PAW, 480 eV). A barrier joins r²SCAN's Fermi level to the bulk's HSE06 band edges through the electrostatic potential in that middle, with spin–orbit coupling in the valence edge. It and the interface energy are means of the cell's two interfaces. The interface energy is against the bulk semiconductor and the strained contact, whose strain energy is the learned potential's, at the chemical potentials given, which are in the middle of any range that is left free, and against the pure element for any added atoms. That with no reservoir has each cell at the potentials that favour it least, of those that the two crystals allow with the difference between the two mixed elements held as given. A relaxation has settled once its forces are under 0.12 eV/Å and the next step promises under 0.03 eV, or once they are under 0.35 eV/Å and two steps have gained under 0.03 eV.", "check_against_measurements": {"summary": "The calculated electron barriers were compared with 84 published values, for cleanly laid metals and a few silicides on 16 semiconductors, and their difference between two semiconductors under one contact was 0.42 eV off (root mean square), or 0.38 eV without two partly finished cases. Diamond, SiC, GaN and ZnO were then set aside, as their barriers had been 0.6 to 1.2 eV off in separate checks of changing the contact, and on the other eleven it was 0.30 eV off, against 0.58 eV for predicting none, with barriers that were 0.16 eV too low on average, and nearly 0.4 eV on ZnS, ZnTe and CdTe. The difference between two contacts on one III–V crystal was worse than predicting none, and so was that between two nitrides or other such compounds on Si or Ge. On Ge, counting a later comparison, six of the seven contacts that were calculated under 0.35 eV measure 0.49 to 0.60. The ordered alloys, InAs, GaSb, AlSb, AlP, BP, BAs, BeTe, CdSe, the polar faces of CdS, compound contacts on any of these but Si and Ge, hole barriers, interface energies and the effect of changing the face are unchecked.", "properties": {"electron barrier": {"bar": "missed, with an error in a change of 0.42 eV, against a bar of 0.40 and 1.50 for predicting no change, once two partly finished cases are counted", "least_change_taken_as_resolved": "0.45 eV"}}, "failed": {"a barrier's change between two contacts on one III–V crystal": "an error in a change of 0.22 eV, against a bar of 0.40 and 0.17 for predicting no change", "a barrier's change between two nitrides or other such compounds on Si or Ge": "an error in a change of 0.36 eV, against a bar of 0.40 and 0.26 for predicting no change"}}, "notes": ["with one cell, the barrier is that of the arrangement found, and another search could give a different one", "every interface is clean and at 0 K; the search lets the outer 3 to 4 Å of each crystal mix, which for a reactive metal can take up most or all of the contact, as that may be only 11 Å thick", "the search is short and can miss the lowest arrangement, and the barriers have no image lowering or band bending", "the k-mesh is shifted to leave out the zone's centre, so states at a band's very edge aren't sampled; a negative barrier means that the Fermi level lies in the band, and its size is rough", "VASP supplied the band edges' small steps from the k-mesh to the true extrema, and the spin–orbit shift", "the two mixed elements' chemical potentials differ as the energies of formation of CdSe and CdTe do, or as nearly as the contact allows", "Cd₂SeTe is an ordered crystal, which stands for the alloy with equal parts", "a parent compound's calculated gap is 0.2 to 0.4 eV too narrow, so this crystal's is probably narrower than the real alloy's"], "caution": "Some of these results are doubtful; see the notes after them.", "electron_barrier_eV": -0.06, "hole_barrier_eV": 1.16, "hse06_band_gap_eV": 1.1, "interface_energy_J_per_m2": 1.29, "interface_energy_with_no_reservoir_J_per_m2": 3.08, "values_are": "means over the cells", "cells_without_a_result": 0, "barrier_standard_error_eV": 0.14, "barrier_standard_error_is": "from the 0.14 eV by which such a contact's cells usually scatter", "chemical_potentials_against_the_elements_eV": {"Cd": -0.55, "Se": -0.95, "Te": -0.55, "Hf": -1.6, "B": -0.8}, "cells": [{"contact_face": "(0001)", "contact_strains_percent": [1.5, -2.4], "area_angstrom2": 101.3, "formula": "B96Cd40Hf59Se28Te21", "electron_barrier_eV": -0.06, "hole_barrier_eV": 1.16, "interface_energy_J_per_m2": 1.29, "depth_of_the_deepest_atom_whose_bonding_differs_from_the_bulks_angstrom": 4.7, "k_mesh": [4, 2, 1], "largest_force_eV_per_angstrom": 0.048, "relaxation_settled": true, "thickest_mixed_layer_angstrom": 0.0, "contact_atoms": 155, "contact_atoms_over_3.6_angstrom_from_the_semiconductors": 125, "structure_from_the_learned_potential": {"lattice_angstrom": [[4.5, 4.501, 0.0], [-13.501, 9.002, 0.0], [0.536, 0.994, 43.402]], "species": ["B", "B", "B", "B", "B", "B", "B", "B", "B", "B", "B", "B", "B", "B", "B", "B", "B", "B", "B", "B", "B", "B", "B", "B", "Hf", "Hf", "Hf", "Hf", "Hf", "Hf", "Hf", "Hf", "Hf", "Hf", "Hf", "Te", "Se", "Se", "Se", "Se", "Se", "Se", "Cd", "Cd", "Cd", "Cd", "Cd", "Te", "Te", "Te", "Te", "Te", "Cd", "Cd", "Cd", "Cd", "Cd", "Se", "Se", "Se", "Se", "Se", "Cd", "Cd", "Cd", "Cd", "Cd", "Te", "Te", "Te", "Te", "Te", "Cd", "Cd", "Cd", "Cd", "Cd", "Se", "Se", "Se", "Se", "Se", "Cd", "Cd", "Cd", "Cd", "Cd", "Te", "Te", "Te", "Te", "Te", "Cd", "Cd", "Cd", "Cd", "Cd", "Se", "Se", "Se", "Se", "Se", "Cd", "Cd", "Cd", "Cd", "Cd", "Te", "Te", "Te", "Te", "Te", "Cd", "Cd", "Cd", "Cd", "Cd", "Se", "Se", "Se", "Se", "Se", "Se", "Se", "Hf", "Hf", "Hf", "Hf", "Hf", "Hf", "Hf", "Hf", "Hf", "Hf", "Hf", "Hf", "B", "B", "B", "B", "B", "B", "B", "B", "B", "B", "B", "B", "B", "B", "B", "B", "B", "B", "B", "B", "B", "B", "B", "B", "Hf", "Hf", "Hf", "Hf", "Hf", "Hf", "Hf", "Hf", "Hf", "Hf", "Hf", "Hf", "B", "B", "B", "B", "B", "B", "B", "B", "B", "B", "B", "B", "B", "B", "B", "B", "B", "B", "B", "B", "B", "B", "B", "B", "Hf", "Hf", "Hf", "Hf", "Hf", "Hf", "Hf", "Hf", "Hf", "Hf", "Hf", "Hf", "B", "B", "B", "B", "B", "B", "B", "B", "B", "B", "B", "B", "B", "B", "B", "B", "B", "B", "B", "B", "B", "B", "B", "B", "Hf", "Hf", "Hf", "Hf", "Hf", "Hf", "Hf", "Hf", "Hf", "Hf", "Hf", "Hf"], "cartesian_positions_angstrom": [[-3.933, 4.009, -17.912], [-1.683, 6.255, -17.941], [-5.151, 5.222, -17.871], [-2.202, 4.526, -17.913], [-2.395, 9.212, -17.886], [0.072, 6.754, -17.906], [-6.652, 11.204, -17.837], [-2.902, 7.468, -17.909], [-8.419, 10.722, -17.825], [-4.637, 6.95, -17.864], [-10.655, 8.477, -17.823], [2.064, 2.511, -17.83], [-9.672, 12.001, -17.816], [-8.906, 8.965, -17.823], [-5.894, 8.204, -17.838], [-11.927, 9.733, -17.817], [4.318, 4.749, -17.818], [-0.938, 3.262, -17.87], [1.316, 5.511, -17.85], [-5.399, 9.942, -17.81], [-8.141, 5.95, -17.814], [-7.645, 7.713, -17.801], [-1.434, 1.507, -17.805], [0.81, 3.761, -17.813], [-10.187, 10.262, -16.182], [-7.902, 12.454, -16.175], [-1.183, 7.946, -16.176], [-2.71, 2.858, -16.215], [-9.44, 7.204, -16.141], [-4.09, 8.622, -16.136], [-6.339, 6.434, -16.155], [2.551, 4.251, -16.093], [0.344, 2.01, -16.102], [-0.531, 5.051, -16.221], [-7.153, 9.484, -16.087], [-3.157, 5.807, -14.966], [1.054, 5.783, -14.282], [-0.952, 3.332, -14.27], [-9.152, 8.945, -14.192], [4.452, 4.605, -14.18], [-5.813, 8.236, -14.165], [-2.315, 9.218, -14.097], [2.241, 2.412, -13.44], [-6.874, 11.193, -13.431], [-2.307, 6.8, -12.469], [-6.806, 6.702, -12.11], [-2.114, 2.238, -11.947], [-9.024, 11.264, -11.32], [-9.347, 6.744, -11.138], [-4.457, 6.769, -10.68], [0.429, 2.211, -10.969], [-0.097, 6.777, -10.76], [-9.093, 9.103, -9.493], [-8.883, 13.327, -9.4], [-4.648, 9.199, -9.213], [0.109, 4.371, -9.2], [-4.527, 4.506, -9.024], [-11.218, 8.989, -7.834], [-6.861, 4.52, -7.778], [-6.906, 9.007, -7.842], [2.381, 4.506, -7.834], [-2.18, 4.483, -7.787], [-6.75, 11.252, -6.324], [-2.25, 6.751, -6.324], [-6.75, 6.751, -6.324], [-11.251, 11.252, -6.324], [-2.25, 2.25, -6.324], [-9.0, 6.751, -4.631], [0.0, 6.751, -4.631], [-4.5, 6.751, -4.631], [-9.0, 11.252, -4.631], [0.0, 2.25, -4.631], [-9.0, 9.002, -2.94], [-4.5, 4.501, -2.94], [-4.5, 9.002, -2.94], [0.0, 0.0, -2.94], [0.0, 4.501, -2.94], [-11.251, 9.002, -1.47], [-6.75, 4.501, -1.47], [-6.75, 9.002, -1.47], [2.25, 4.501, -1.47], [-2.25, 4.501, -1.47], [-6.75, 11.252, 0.0], [-2.25, 6.751, 0.0], [-6.75, 6.751, 0.0], [-11.251, 11.252, 0.0], [-2.25, 2.25, 0.0], [-9.0, 6.751, 1.693], [0.0, 6.751, 1.693], [-4.5, 6.751, 1.693], [-9.0, 11.252, 1.693], [0.0, 2.25, 1.693], [-9.0, 9.002, 3.384], [-4.5, 4.501, 3.384], [-4.5, 9.002, 3.384], [0.0, 0.0, 3.384], [0.0, 4.501, 3.384], [-11.251, 9.002, 4.854], [-6.75, 4.501, 4.854], [-6.75, 9.002, 4.854], [2.25, 4.501, 4.854], [-2.25, 4.501, 4.854], [-6.75, 11.252, 6.324], [-2.25, 6.751, 6.324], [-6.75, 6.751, 6.324], [-11.251, 11.252, 6.324], [-2.25, 2.25, 6.324], [-8.988, 6.694, 7.946], [-0.02, 7.102, 7.974], [-4.542, 6.541, 8.134], [-8.961, 11.451, 8.163], [0.01, 2.011, 8.01], [0.038, 4.571, 8.9], [-8.879, 9.004, 9.422], [-4.62, 8.956, 9.493], [-4.601, 5.934, 10.876], [-8.757, 11.969, 10.921], [-6.809, 8.738, 11.29], [-10.431, 7.847, 11.373], [-2.643, 8.685, 11.38], [1.676, 4.418, 11.464], [-1.584, 5.358, 11.457], [0.319, 1.338, 11.484], [-3.818, 3.189, 11.507], [-6.672, 10.508, 13.364], [-2.91, 6.726, 13.367], [-5.148, 4.485, 13.408], [0.137, 5.942, 13.374], [-11.904, 8.963, 13.42], [-8.86, 8.252, 13.419], [-5.889, 7.462, 13.422], [-2.125, 3.706, 13.433], [3.143, 5.206, 13.446], [0.879, 2.938, 13.457], [-3.655, 9.758, 13.488], [-9.648, 11.221, 13.571], [-1.137, 7.216, 15.065], [-3.383, 4.966, 15.074], [-2.391, 8.47, 15.091], [-1.634, 5.468, 15.088], [-10.636, 7.729, 15.118], [-4.144, 7.979, 15.092], [-7.13, 8.739, 15.112], [-5.402, 9.232, 15.107], [-6.392, 5.731, 15.104], [-10.14, 9.461, 15.136], [-3.886, 3.212, 15.097], [-9.407, 6.498, 15.115], [-0.38, 4.22, 15.102], [-4.631, 6.218, 15.101], [-2.638, 1.96, 15.1], [-7.881, 11.728, 15.142], [-7.633, 6.992, 15.126], [-8.372, 9.972, 15.146], [1.365, 4.718, 15.131], [-9.131, 12.977, 15.151], [-11.4, 10.708, 15.155], [-0.88, 2.458, 15.125], [2.603, 3.479, 15.148], [0.366, 1.211, 15.149], [-2.139, 3.725, 16.836], [0.861, 2.972, 16.864], [0.11, 5.975, 16.838], [3.112, 5.224, 16.864], [-11.884, 8.97, 16.871], [-8.886, 8.226, 16.857], [-5.884, 7.479, 16.839], [-9.634, 11.223, 16.863], [-6.633, 10.478, 16.857], [-3.636, 9.726, 16.836], [-5.137, 4.471, 16.826], [-2.884, 6.724, 16.824], [-1.634, 5.473, 18.578], [1.366, 4.722, 18.594], [-3.884, 3.223, 18.578], [-0.884, 2.472, 18.595], [-11.382, 10.723, 18.608], [-8.382, 9.974, 18.604], [-5.382, 9.225, 18.59], [-9.133, 12.972, 18.608], [-10.632, 7.723, 18.605], [-7.633, 6.974, 18.589], [-4.633, 6.224, 18.575], [-2.384, 8.474, 18.576], [-0.386, 4.225, 18.589], [2.616, 3.473, 18.605], [-2.636, 1.975, 18.589], [0.366, 1.223, 18.605], [-10.134, 9.476, 18.608], [-7.135, 8.728, 18.595], [-4.135, 7.977, 18.58], [-7.885, 11.725, 18.608], [-9.385, 6.476, 18.595], [-6.386, 5.726, 18.579], [-3.386, 4.976, 18.576], [-1.136, 7.226, 18.576], [-2.132, 3.724, 20.322], [0.869, 2.973, 20.341], [0.118, 5.975, 20.322], [3.118, 5.224, 20.34], [-11.883, 8.975, 20.349], [-8.885, 8.227, 20.342], [-5.887, 7.479, 20.325], [-9.633, 11.225, 20.354], [-6.635, 10.478, 20.343], [-3.637, 9.73, 20.327], [-5.135, 4.477, 20.314], [-2.885, 6.728, 20.318], [-1.629, 5.474, 22.05], [1.373, 4.722, 22.075], [-3.879, 3.224, 22.048], [-0.878, 2.472, 22.075], [-11.381, 10.724, 22.095], [-8.382, 9.972, 22.094], [-5.384, 9.226, 22.072], [-9.131, 12.975, 22.094], [-10.631, 7.724, 22.095], [-7.633, 6.976, 22.074], [-4.635, 6.228, 22.048], [-2.383, 8.479, 22.049], [-0.38, 4.225, 22.066], [2.619, 3.476, 22.092], [-2.63, 1.976, 22.066], [0.368, 1.225, 22.09], [-10.133, 9.475, 22.097], [-7.135, 8.726, 22.082], [-4.137, 7.981, 22.055], [-7.883, 11.726, 22.096], [-9.385, 6.478, 22.082], [-6.387, 5.731, 22.053], [-3.382, 4.977, 22.046], [-1.132, 7.228, 22.046], [-2.13, 3.731, 23.791], [0.865, 2.981, 23.836], [0.121, 5.98, 23.788], [3.115, 5.236, 23.841], [-11.884, 8.978, 23.849], [-8.874, 8.218, 23.85], [-5.881, 7.476, 23.811], [-9.632, 11.227, 23.85], [-6.628, 10.467, 23.841], [-3.632, 9.726, 23.807], [-5.132, 4.486, 23.764], [-2.889, 6.732, 23.749]]}, "structure_relaxed_in_r2scan": {"lattice_angstrom": [[4.5, 4.501, 0.0], [-13.501, 9.002, 0.0], [0.532, 0.983, 43.46]], "species": ["B", "B", "B", "B", "B", "B", "B", "B", "B", "B", "B", "B", "B", "B", "B", "B", "B", "B", "B", "B", "B", "B", "B", "B", "Hf", "Hf", "Hf", "Hf", "Hf", "Hf", "Hf", "Hf", "Hf", "Hf", "Hf", "Te", "Se", "Se", "Se", "Se", "Se", "Se", "Cd", "Cd", "Cd", "Cd", "Cd", "Te", "Te", "Te", "Te", "Te", "Cd", "Cd", "Cd", "Cd", "Cd", "Se", "Se", "Se", "Se", "Se", "Cd", "Cd", "Cd", "Cd", "Cd", "Te", "Te", "Te", "Te", "Te", "Cd", "Cd", "Cd", "Cd", "Cd", "Se", "Se", "Se", "Se", "Se", "Cd", "Cd", "Cd", "Cd", "Cd", "Te", "Te", "Te", "Te", "Te", "Cd", "Cd", "Cd", "Cd", "Cd", "Se", "Se", "Se", "Se", "Se", "Cd", "Cd", "Cd", "Cd", "Cd", "Te", "Te", "Te", "Te", "Te", "Cd", "Cd", "Cd", "Cd", "Cd", "Se", "Se", "Se", "Se", "Se", "Se", "Se", "Hf", "Hf", "Hf", "Hf", "Hf", "Hf", "Hf", "Hf", "Hf", "Hf", "Hf", "Hf", "B", "B", "B", "B", "B", "B", "B", "B", "B", "B", "B", "B", "B", "B", "B", "B", "B", "B", "B", "B", "B", "B", "B", "B", "Hf", "Hf", "Hf", "Hf", "Hf", "Hf", "Hf", "Hf", "Hf", "Hf", "Hf", "Hf", "B", "B", "B", "B", "B", "B", "B", "B", "B", "B", "B", "B", "B", "B", "B", "B", "B", "B", "B", "B", "B", "B", "B", "B", "Hf", "Hf", "Hf", "Hf", "Hf", "Hf", "Hf", "Hf", "Hf", "Hf", "Hf", "Hf", "B", "B", "B", "B", "B", "B", "B", "B", "B", "B", "B", "B", "B", "B", "B", "B", "B", "B", "B", "B", "B", "B", "B", "B", "Hf", "Hf", "Hf", "Hf", "Hf", "Hf", "Hf", "Hf", "Hf", "Hf", "Hf", "Hf"], "cartesian_positions_angstrom": [[-3.928, 4.013, -17.918], [-1.669, 6.265, -17.946], [-5.152, 5.236, -17.882], [-2.185, 4.524, -17.919], [-2.399, 9.234, -17.911], [0.083, 6.758, -17.924], [-6.651, 11.213, -17.85], [-2.902, 7.484, -17.912], [-8.41, 10.73, -17.844], [-4.645, 6.972, -17.89], [-10.654, 8.48, -17.851], [2.074, 2.516, -17.848], [-9.675, 12.009, -17.842], [-8.907, 8.973, -17.841], [-5.9, 8.22, -17.866], [-11.918, 9.746, -17.834], [4.328, 4.756, -17.844], [-0.931, 3.271, -17.896], [1.322, 5.521, -17.866], [-5.396, 9.953, -17.835], [-8.142, 5.961, -17.844], [-7.646, 7.718, -17.83], [-1.428, 1.519, -17.832], [0.817, 3.771, -17.838], [-10.166, 10.269, -16.181], [-7.905, 12.461, -16.182], [-1.19, 7.976, -16.228], [-2.69, 2.863, -16.22], [-9.443, 7.224, -16.146], [-4.109, 8.64, -16.177], [-6.331, 6.453, -16.171], [2.574, 4.264, -16.123], [0.328, 2.016, -16.129], [-0.518, 5.05, -16.23], [-7.161, 9.468, -16.123], [-3.181, 5.784, -14.946], [1.122, 5.73, -14.283], [-0.936, 3.353, -14.248], [-9.254, 8.905, -14.158], [4.512, 4.602, -14.156], [-5.831, 8.3, -14.136], [-2.299, 9.192, -14.111], [2.19, 2.422, -13.478], [-6.996, 11.164, -13.468], [-2.309, 6.722, -12.483], [-6.817, 6.677, -12.159], [-2.105, 2.197, -12.012], [-9.04, 11.251, -11.28], [-9.339, 6.721, -11.103], [-4.472, 6.766, -10.678], [0.407, 2.207, -10.919], [-0.083, 6.78, -10.769], [-9.073, 9.073, -9.482], [-8.876, 13.323, -9.376], [-4.635, 9.184, -9.192], [0.104, 4.386, -9.186], [-4.526, 4.506, -9.03], [-11.206, 8.988, -7.806], [-6.849, 4.515, -7.752], [-6.898, 9.005, -7.809], [2.381, 4.506, -7.806], [-2.185, 4.485, -7.764], [-6.75, 11.252, -6.324], [-2.25, 6.751, -6.324], [-6.75, 6.751, -6.324], [-11.251, 11.252, -6.324], [-2.25, 2.25, -6.324], [-9.0, 6.751, -4.631], [0.0, 6.751, -4.631], [-4.5, 6.751, -4.631], [-9.0, 11.252, -4.631], [0.0, 2.25, -4.631], [-9.0, 9.002, -2.94], [-4.5, 4.501, -2.94], [-4.5, 9.002, -2.94], [0.0, 0.0, -2.94], [0.0, 4.501, -2.94], [-11.251, 9.002, -1.47], [-6.75, 4.501, -1.47], [-6.75, 9.002, -1.47], [2.25, 4.501, -1.47], [-2.25, 4.501, -1.47], [-6.75, 11.252, 0.0], [-2.25, 6.751, 0.0], [-6.75, 6.751, 0.0], [-11.251, 11.252, 0.0], [-2.25, 2.25, 0.0], [-9.0, 6.751, 1.693], [0.0, 6.751, 1.693], [-4.5, 6.751, 1.693], [-9.0, 11.252, 1.693], [0.0, 2.25, 1.693], [-9.0, 9.002, 3.384], [-4.5, 4.501, 3.384], [-4.5, 9.002, 3.384], [0.0, 0.0, 3.384], [0.0, 4.501, 3.384], [-11.251, 9.002, 4.854], [-6.75, 4.501, 4.854], [-6.75, 9.002, 4.854], [2.25, 4.501, 4.854], [-2.25, 4.501, 4.854], [-6.75, 11.252, 6.324], [-2.25, 6.751, 6.324], [-6.75, 6.751, 6.324], [-11.251, 11.252, 6.324], [-2.25, 2.25, 6.324], [-8.992, 6.727, 7.955], [-0.016, 7.072, 7.961], [-4.537, 6.539, 8.108], [-8.97, 11.48, 8.103], [0.0, 2.03, 7.98], [0.045, 4.562, 9.01], [-8.942, 9.074, 9.433], [-4.635, 8.948, 9.476], [-4.572, 5.974, 10.899], [-8.818, 11.979, 10.907], [-6.837, 8.706, 11.27], [-10.446, 7.845, 11.352], [-2.636, 8.728, 11.347], [1.703, 4.401, 11.428], [-1.584, 5.369, 11.439], [0.389, 1.317, 11.448], [-3.803, 3.197, 11.476], [-6.647, 10.505, 13.363], [-2.889, 6.736, 13.38], [-5.144, 4.472, 13.405], [0.139, 5.962, 13.366], [-11.89, 8.961, 13.436], [-8.861, 8.246, 13.369], [-5.875, 7.479, 13.418], [-2.125, 3.716, 13.432], [3.167, 5.228, 13.413], [0.879, 2.947, 13.456], [-3.64, 9.751, 13.47], [-9.64, 11.22, 13.538], [-1.128, 7.22, 15.076], [-3.376, 4.971, 15.09], [-2.386, 8.478, 15.105], [-1.623, 5.469, 15.101], [-10.628, 7.729, 15.116], [-4.133, 7.984, 15.104], [-7.125, 8.738, 15.097], [-5.392, 9.241, 15.117], [-6.382, 5.736, 15.108], [-10.13, 9.468, 15.138], [-3.876, 3.214, 15.109], [-9.392, 6.496, 15.122], [-0.374, 4.228, 15.108], [-4.624, 6.224, 15.103], [-2.629, 1.967, 15.105], [-7.878, 11.724, 15.135], [-7.632, 6.994, 15.122], [-8.371, 9.972, 15.134], [1.375, 4.726, 15.126], [-9.13, 12.974, 15.142], [-11.389, 10.713, 15.154], [-0.875, 2.467, 15.14], [2.613, 3.482, 15.153], [0.368, 1.221, 15.137], [-2.133, 3.728, 16.852], [0.868, 2.974, 16.871], [0.123, 5.972, 16.854], [3.117, 5.221, 16.872], [-11.88, 8.972, 16.879], [-8.882, 8.227, 16.866], [-5.883, 7.484, 16.853], [-9.63, 11.222, 16.875], [-6.627, 10.479, 16.864], [-3.631, 9.729, 16.859], [-5.133, 4.475, 16.845], [-2.879, 6.728, 16.845], [-1.631, 5.474, 18.601], [1.37, 4.724, 18.608], [-3.879, 3.225, 18.6], [-0.881, 2.474, 18.614], [-11.381, 10.725, 18.619], [-8.382, 9.976, 18.614], [-5.378, 9.228, 18.608], [-9.133, 12.975, 18.617], [-10.629, 7.724, 18.611], [-7.631, 6.975, 18.609], [-4.63, 6.225, 18.595], [-2.381, 8.477, 18.6], [-0.382, 4.227, 18.607], [2.617, 3.476, 18.618], [-2.632, 1.978, 18.606], [0.366, 1.226, 18.609], [-10.132, 9.478, 18.616], [-7.132, 8.728, 18.6], [-4.13, 7.979, 18.597], [-7.882, 11.727, 18.619], [-9.382, 6.479, 18.605], [-6.381, 5.727, 18.595], [-3.38, 4.976, 18.602], [-1.13, 7.228, 18.596], [-2.13, 3.725, 20.348], [0.871, 2.973, 20.359], [0.123, 5.974, 20.346], [3.122, 5.223, 20.359], [-11.881, 8.975, 20.366], [-8.883, 8.227, 20.358], [-5.884, 7.48, 20.348], [-9.63, 11.224, 20.367], [-6.632, 10.476, 20.36], [-3.634, 9.732, 20.348], [-5.133, 4.479, 20.344], [-2.883, 6.729, 20.346], [-1.63, 5.477, 22.08], [1.374, 4.722, 22.1], [-3.878, 3.226, 22.077], [-0.878, 2.472, 22.102], [-11.38, 10.725, 22.117], [-8.384, 9.974, 22.118], [-5.385, 9.227, 22.101], [-9.131, 12.975, 22.115], [-10.631, 7.724, 22.118], [-7.634, 6.977, 22.103], [-4.631, 6.23, 22.085], [-2.384, 8.478, 22.084], [-0.378, 4.226, 22.091], [2.62, 3.475, 22.114], [-2.626, 1.975, 22.093], [0.37, 1.224, 22.114], [-10.132, 9.474, 22.114], [-7.136, 8.726, 22.109], [-4.134, 7.981, 22.082], [-7.882, 11.725, 22.116], [-9.384, 6.478, 22.105], [-6.385, 5.731, 22.079], [-3.378, 4.98, 22.078], [-1.132, 7.228, 22.076], [-2.126, 3.735, 23.832], [0.876, 2.973, 23.863], [0.117, 5.976, 23.825], [3.116, 5.233, 23.866], [-11.881, 8.973, 23.869], [-8.876, 8.214, 23.874], [-5.879, 7.479, 23.846], [-9.632, 11.225, 23.871], [-6.636, 10.472, 23.861], [-3.638, 9.722, 23.842], [-5.13, 4.483, 23.808], [-2.882, 6.727, 23.785]]}}], "notes_on_the_results": {"notes": ["in cell 1 the two interfaces together are rich in the semiconductor's anions, as the search could choose among a face's endings and add atoms; a real contact with fewer to draw on could have another barrier", "at electron barriers under 0.14 eV the Fermi level is inside r²SCAN's own conduction band, whose electrons may hold the barrier up", "the search could add or remove atoms at the chemical potentials given, as if from a reservoir, and the interface energy includes what that gained; had the two crystals been their only source, with pure elements left over or the alloy's proportions shifted, the same cells would give 3.08 J/m², or less if those elements reacted in turn", "along (001) this ordered alloy is a stack of pure planes, and the search tried only three of each face's four endings, so which parent compound's layer meets the contact, and a surplus of up to a plane, may come from that limit or from only a slight preference"]}, "run_times": ["structure search with the learned potential PET-MAD, 2 runs (88 to 244 atoms): 652 to 1,519 s each on 16 vCPUs (AMD EPYC, Intel Xeon).", "r²SCAN relaxation in our DFT code (244 atoms): 526 s on 60 vCPUs (Intel Xeon).", "r²SCAN single point in our DFT code (244 atoms): 954 s on 60 vCPUs (AMD EPYC)."]}